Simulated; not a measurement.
{"formula": "Li2GeF6", "space_group": "P321", "property": "refractive index and optical absorption", "method": {"name": "r²SCAN by independent particles, moved to HSE06's gap, without excitons, local fields, phonons or spin–orbit coupling", "program": "dft", "known_error": "In our tests on 54 crystals with direct gaps over 1.2 eV, it missed the refractive index measured below the gap by 3% on average, while Abbe numbers were about a quarter too high, and absorption near the edge was often only half the measured."}, "notes": ["The onsets rest on HSE06's gap, which is too narrow in such halides, and leave out excitons, which lower a real edge and so take back part of that error. In our tests on five, that gap lay from 1.5 eV under the measured edge of absorption to 0.3 above it.", "The remaining notes are on the crystal's structure and ground state.", "The gap of a halide in r²SCAN is typically 25 to 35% too narrow, by our tests."], "structure": {"cell": {"a": 8.371, "c": 4.566}, "sites": [["Li", "3e", 0.3664, 0, 0], ["Li", "3f", 0.7012, 0, 0.5], ["Ge", "1a", 0, 0, 0], ["Ge", "2d", "1/3", "2/3", 0.4908], ["F", "6g", 0.0968, 0.2053, 0.2216], ["F", "6g", 0.1288, 0.5788, 0.2676], ["F", "6g", 0.2235, 0.4611, 0.7132]], "relaxed_in": "r²SCAN", "starting_structure": "a measured one from the Crystallography Open Database"}, "values": {"refractive_index_at_long_wavelengths": 1.41, "electronic_permittivity": 2.0, "refractive_index_at_589_nm": 1.42, "refractive_index_at_589_nm_by_polarisation": {"across c": 1.42, "along c": 1.41}, "birefringence_at_long_wavelengths": 0.01, "birefringence_at_589_nm": 0.01, "abbe_number": 120, "onset_of_direct_absorption_at_1_per_μm_eV": 9.28, "onset_above_band_gap_eV": 0.18, "onset_of_direct_absorption_at_10_per_μm_eV": 9.6, "direct_absorption_at_589_nm_per_μm": 0, "efficiency_of_an_ideal_solar_cell_0.5_μm_thick_by_direct_absorption_percent": 0.0}, "ground_state": {"method": "r²SCAN", "program": "dft", "energy_above_hull_meV_per_atom": 0, "magnetic_order": "none"}, "notes_on_the_results": {"notes": ["Every transition is moved up by 1.55 eV, which makes the least direct gap 9.10 eV, as in HSE06. That is also its band gap.", "The transition across r²SCAN's least direct gap, at Γ, is forbidden or nearly so: its Kane energy 2|p|²/m is under 0.01 eV. The first transition at that point whose mean Kane energy is 1 eV or more lies 0.20 eV higher.", "The polarisations' onsets lie close together: their spread, from where one reaches 1 per μm to where all do, is 0.07 eV.", "Up to 16 eV, the mean ε₂, smoothed by 0.1 eV, has peaks of 1.3 at 11.0 eV and 2.9 at 14.0 eV."]}, "run_times": {"this_property": ["HSE06 single point with band energies (27 atoms, 36 k-points, bands at 4 k-points): 55 s on 16 vCPUs (Intel Xeon 6975P-C).", "r²SCAN single point with independent-particle optics, 2 runs (27 atoms, 72 k-points): 25 s (1 k-point for the optics, 56 empty bands) and 60 min (80 empty bands, k·p interpolation between the k-points) on 4 vCPUs.", "Together these used 4.2 vCPU-hours."]}}